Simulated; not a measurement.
{"formula": "AgCuHgGeS4", "space_group": "I-4", "property": "point defect", "of": {"defect": "V on Cu's site"}, "method": {"name": "HSE06 supercell at one k-point, with the atoms held where r²SCAN left them after a search in PBEsol, and corrected for its size", "program": "VASP 6.6.1, with our DFT code for the band gap and the permittivities, and pydefect 0.10.1 for the correction", "known_error": "Twelve levels of V to Ni in five semiconductors, none an oxide or halide, lay 0.2 eV too near the valence band on average and up to 0.75."}, "notes": ["Charges from +4 to −2 were calculated, in a supercell of 48 atoms whose images lie 10.4 Å apart. There, at one mean-value k-point, away from Γ, VASP relaxed 38 defect structures with PBEsol, and then, with r²SCAN, the best at each charge that the defect held. A relaxation stops, often at its first step in the second functional, once it is predicted to gain under 4 meV more in the first or 8 meV in the second, and that gain is counted. One that runs out of steps may have up to 50 meV left. The size correction (after Kumagai and Oba) uses a static permittivity of 11.8 to 16.1 by axis, from our DFT code's perturbation theory with r²SCAN. That functional gives this crystal a direct gap of only 0.28 eV, so the permittivity is a rough one, from a coarse k-mesh that avoids the points of high symmetry.", "Where V has a partly filled d or f shell, its levels are less sure, since its structures and spins are r²SCAN's, and a hybrid too can misplace such a shell.", "Only the nearest neighbours are listed, so longer bonds may be left out.", "The remaining notes are on the crystal's structure and ground state.", "r²SCAN puts Cu's and Ag's filled d levels too high, so such a compound's gap is typically 0.6 to 1.1 eV too narrow, and can close."], "caution": "Some of these results are doubtful; see the notes after them.", "values": {"host_band_gap_eV": 1.04, "stable_charges": [2, 1, 0], "further_charges_may_be_stable": true, "transition_levels": [{"charges": "+2/+1", "above_valence_band_eV": 0.64, "below_conduction_band_eV": 0.4}, {"charges": "+1/0", "above_valence_band_eV": null, "below_conduction_band_eV": null}]}, "structure": {"cell": {"a": 5.632, "c": 10.804}, "sites": [["Ag", "2a", 0, 0, 0], ["Cu", "2b", 0, 0, 0.5], ["Hg", "2c", 0, 0.5, 0.25], ["Ge", "2d", 0, 0.5, 0.75], ["S", "8g", 0.2051, 0.2579, 0.6237]], "relaxed_in": "r²SCAN", "starting_structure": "a calculated one from the Open Quantum Materials Database"}, "ground_state": {"method": "r²SCAN", "program": "our DFT code", "energy_above_hull_meV_per_atom": 6, "magnetic_order": "none"}, "notes_on_the_results": {"notes": ["VASP then ran HSE06 on four of the defect's structures and on the perfect cell, with the atoms held. Those are the states that were stable in r²SCAN or might become so, and the hybrid hasn't tested any other charge. The valence-band top is the perfect cell's highest level, moved by r²SCAN's step from its k-point to the true top, and the gap of 1.0 eV is HSE06's by our DFT code. These values leave out spin–orbit coupling, which narrows the ground state's gap by 0.03 eV.", "As the Fermi level rises through the gap, the defect's charge goes from +2 to +1, then 0. (+2/+1) lies 0.64 eV above the valence-band top and 0.40 eV below the conduction-band bottom. (+1/0) isn't settled: at a charge of 0, a further electron may well be held like the one before it, but this method can't show by how much. It isn't known whether the defect can turn negative.", "Counting from the valence-band top, the study from r²SCAN's energies, in the same gap, has (+2/+1) at 0.84 eV; (+1/0) not settled.", "At a charge of +2, with two unpaired electrons and 90% of the atoms' spin on one V, it has 4 S at 2.33 Å, where Cu had 4 S at 2.29 Å. At a charge of +1, with three unpaired electrons and 90% of the atoms' spin on one V, it has 4 S at 2.35 to 2.40 Å, where Cu had 4 S at 2.29 Å.", "These further numbers aren't settled. By HSE06's own states, at +4, +2, +1 and 0, (+1/0) lies 0.81 eV inside the conduction band."]}, "run_times": {"this_property": ["Our DFT code, r²SCAN single point (8 atoms, 4×4×4 k-mesh): 8 s on 4 vCPUs (Intel Xeon Platinum 8488C).", "Our DFT code, HSE06 single point with band energies (8 atoms, 5×5×5 k-mesh, bands at 1 k-point): 70 s on 16 vCPUs (AMD EPYC).", "Our DFT code, r²SCAN single point with band energies (8 atoms, 5×5×5 k-mesh, bands at 4 k-points): 10 s on 4 vCPUs (AMD EPYC).", "Our DFT code, r²SCAN DFPT permittivity and Born charges with their ground state (8 atoms, 4×4×4 k-mesh): 6.6 min on 4 vCPUs (AMD EPYC).", "Our DFT code, r²SCAN DFPT Γ-point phonons with their ground state (8 atoms, 4×4×4 k-mesh): 6.0 min on 16 vCPUs (AMD EPYC).", "pydefect, finite-size charge corrections, 44 runs: 1 to 4 s each on 4 vCPUs (AMD EPYC), summing to 1.9 min.", "Its runs, timed or not, include those on the perfect crystal, and the semilocal search for the defect's structures."]}}